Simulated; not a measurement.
{"formula": "MgNi3B2", "space_group": "P6_422", "property": "core-level shift in X-ray photoemission", "of": {"line": "B 1s", "reference": "ZrB₂, in space group 191"}, "method": {"name": "r²SCAN without spin–orbit coupling, with a core electron lifted to the Fermi level on one atom in a supercell of 54 atoms, and the valence electrons relaxed (ΔSCF). Our own script subtracts the reference crystal's result", "program": "VASP 6.6.1", "known_error": "In our tests on 43 lines of metals it missed the measured shifts by 0.3 eV on average, and Pd's and Pt's in intermetallics were about 0.6 too high."}, "notes": ["A positive shift is a higher binding energy than the reference's. The initial-state part is from the level's depth in the ground state, and the screening part is positive where the hole is screened less well than in the reference. Satellites, vibrations and surfaces are left out.", "The level's depth is from the crystal's own cell, and the screening part from two runs of the supercell with the same settings, with the hole and without. There the hole's atom is a species of its own, and the others may have softer PAW files.", "The reference was calculated at its measured structure."], "structure": {"cell": {"a": 4.843, "c": 8.693}, "sites": [["Mg", "3a", 0, 0, 0], ["Ni", "3d", 0.5, 0, 0.5], ["Ni", "6f", 0.5, 0, 0.2076], ["B", "6i", 0.3868, 0.7736, 0]], "relaxed_in": "r²SCAN", "starting_structure": "a calculated one from the Materials Project"}, "values": {"binding_energy_from_the_fermi_level_eV": 187.77, "binding_energy_shift_eV": -0.13, "initial_state_part_eV": 0.2, "screening_part_eV": -0.32, "counted_from": "the Fermi level", "reference_counted_from": "the Fermi level"}, "ground_state": {"method": "r²SCAN", "program": "our DFT code", "energy_above_hull_meV_per_atom": 0, "magnetic_order": "none"}, "run_times": {"this_property": ["VASP, r²SCAN ground state with its core levels, 2 runs: 29 s (3 atoms, 8,379 k-points) and 3.0 min (18 atoms, 600 k-points) on 16 vCPUs.", "VASP, r²SCAN ΔSCF core-level binding energy from a ground state and a core-hole run, 2 runs: 12 min (81 atoms, 48 k-points) and 15 min (54 atoms, 4×4×4 k-mesh) on 16 vCPUs (AMD EPYC).", "Together these used 8.4 vCPU-hours.", "Its runs, timed or not, include those on its reference."]}}